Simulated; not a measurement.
{"formula": "Mg4IrZn", "space_group": "I4/mcm", "property": "Mössbauer parameters", "of": {"nucleus": "193Ir"}, "method": {"name": "r²SCAN", "program": "dft", "known_error": "These runs use's own PAW data, which differ from the ground state's."}, "notes": ["Spin–orbit coupling is left out, which can move the gradients at and beside Ir. In our tests it moved some heavy elements' by next to nothing, and Bi's in Bi₂Se₃ by over half."], "values": {"sites": {"Ir": {"isomer_shift_mm_per_s": 0.75, "quadrupole_splitting_mm_per_s": -1.78, "Vzz_1e21_V_per_m2": -11.5, "asymmetry": 0, "Vzz_axis": "along c (towards a neighbouring Zn)"}}}, "structure": {"cell": {"a": 6.474, "c": 10.941}, "sites": [["Mg", "16l", 0.1742, 0.6742, 0.138], ["Ir", "4a", 0, 0, 0.25], ["Zn", "4c", 0, 0, 0]], "relaxed_in": "r²SCAN", "starting_structure": "a calculated one from the Alexandria database"}, "ground_state": {"method": "r²SCAN", "program": "dft", "energy_above_hull_meV_per_atom": 64, "magnetic_order": "none"}, "notes_on_the_results": {"notes": ["The parameters are for atoms at rest. Velocities are for the γ ray of 73 keV. The splitting has the sign of eQVzz, for the ground level's tabulated quadrupole moment Q of +751 mb (Stone, IAEA, INDC(NDS)-0833, 2021).", "By Löwdin's projections in the DFT code, Ir's d orbitals hold 8.83 electrons, and dxy + dx²−y² − (dxz + dyz)/2 − dz² is +0.14, with z along the axis of Vzz. These counts move charge from anions to cations, so they compare only between sites with like neighbours, and to about 0.03 electron. A positive imbalance makes Vzz more positive, but uneven p orbitals, which aren't counted, often outweigh it.", "The isomer shift is against Ir metal, from the density at the nucleus by a straight line that is fitted to the measured shifts of 7 sites. So few sites make the known error itself unsure, and five of them are complex ions, which we calculated in salts of our own choice."]}, "run_times": {"this_property": ["r²SCAN single point with electric field gradients (12 atoms, 800 k-points): 76 s on 4 vCPUs (Intel Xeon).", "r²SCAN single point with electric field gradients on a coarser k-mesh as a check (12 atoms, 432 k-points): 26 s on 4 vCPUs (Intel Xeon).", "r²SCAN single point (12 atoms, 432 k-points): 26 s on 4 vCPUs (AMD EPYC).", "Together these used 8.5 vCPU-minutes."]}}